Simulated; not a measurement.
{"formula": "Cs4SeS", "space_group": "P4/mmm", "property": "band gap under pressure", "method": {"name": "r²SCAN+rVV10, from cells of slightly less and more volume with the shape and atoms relaxed, at 0 K", "program": "dft", "known_error": "In our tests of r²SCAN on nine mostly stiff crystals without moments, the gap's dE/d ln V was on average 1.0 eV from the measured one and its dE/dP 7 meV per GPa, though a soft crystal's error per GPa can be many times that."}, "notes": ["The remaining notes are on the crystal's structure and ground state.", "The gap in r²SCAN+rVV10 is typically 20 to 30% too narrow, by our tests."], "values": {"gap_slope_with_pressure_meV_per_GPa": 124, "gap_slope_with_log_volume_eV": -1.92, "least_direct_gap_slope_with_log_volume_eV": -1.81, "hydrostatic_bulk_modulus_GPa": 15.6}, "structure": {"cell": {"a": 5.797, "c": 8.231}, "sites": [["Cs", "4i", 0, 0.5, 0.2573], ["Se", "1a", 0, 0, 0], ["S", "1d", 0.5, 0.5, 0.5]], "relaxed_in": "r²SCAN+rVV10", "starting_structure": "a calculated one from the Open Quantum Materials Database"}, "ground_state": {"method": "r²SCAN+rVV10", "program": "dft", "energy_above_hull_meV_per_atom": 18, "band_gap_eV": 2.11, "magnetic_order": "none"}, "notes_on_the_results": {"notes": ["With 2% less and more volume (steps of 0.02 in ln V), and the shape and atoms relaxed, the pressure changes by +0.33 and −0.30 GPa, which is a bulk modulus of 15.6 GPa. Each 1% of volume changes a by 0.34% and c by 0.32%.", "The r²SCAN+rVV10 gap changes by +39 meV when squeezed and by −38 meV when stretched, so dE/d ln V is −1.92 eV and dE/dP is 123.6 meV per GPa.", "The least direct gap changes by +36 meV when squeezed and by −36 meV when stretched, so its dE/d ln V is −1.81 eV and its dE/dP is 116.3 meV per GPa."]}, "run_times": {"this_property": ["r²SCAN+rVV10 relaxation in a fixed cell, 4 runs (6 atoms, 150 k-points): from 5 s to 7 s (both of those: 1 step) on 16 vCPUs, summing to 23 s.", "r²SCAN+rVV10 relaxation in a fixed cell (6 atoms, 150 k-points, 1 step): 14 s on 4 vCPUs (Intel Xeon).", "r²SCAN+rVV10 single point with band energies, 3 runs (6 atoms, 36 k-points, bands at 16 k-points): 7 to 10 s each on 4 vCPUs (Intel Xeon), summing to 27 s.", "Together these used 8.9 vCPU-minutes."]}}